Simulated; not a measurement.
{"formula": "Si", "space_group": "Fd-3m", "property": "point defect", "of": {"defect": "Pb on Si's site"}, "method": {"name": "DD-RSH-CAM supercell at one k-point, with the atoms relaxed from where r²SCAN left them after a search in PBEsol, and corrected for its size, with r²SCAN's changes of energy in a larger supercell of 128 atoms", "program": "VASP 6.6.1, with our DFT code for the band gap and the permittivities, our DFT code for the step to the valence-band top, and pydefect 0.10.1 for the correction", "known_error": "This sort of defect wasn't checked systematically, but donors' levels deeper than 0.1 eV were 0.4 eV from measured ones on average, and anion vacancies' 0.2 eV; those tests had no larger supercell and no relaxation in the hybrid. This method failed a later check on impurities in Si. It missed 2 of 9 measured levels, and we allowed at most a fifth. With each missed one put at a band edge, it was off by 11% of the gap on average, and a guess of mid-gap by 25%. That leaves out 24 more, which it hadn't settled or hadn't been run for. Any check of this hybrid's levels against measurement, here or in the notes, used r²SCAN's step from the supercell's highest filled level to the valence-band top. None was repeated with the hybrid's own step, which is used here. That step is calculated in our DFT code, and is taken to be the same in VASP."}, "notes": ["Spin–orbit coupling is left out, and could move a level in the 6p shell of Pb by half an eV or more, though hardly one in its 6s shell.", "Only the nearest neighbours are listed, so longer bonds may be left out."], "caution": "Some of these results are doubtful; see the notes after them.", "values": {"host_band_gap_eV": 1.08, "stable_charges": [0], "further_charges_may_be_stable": true, "transition_levels": []}, "structure": {"origin_choice": 2, "cell": {"a": 5.444}, "sites": [["Si", "8a", 0.125, 0.125, 0.125]], "relaxed_in": "r²SCAN", "starting_structure": "a measured one from the Crystallography Open Database"}, "ground_state": {"method": "r²SCAN", "program": "our DFT code", "energy_above_hull_meV_per_atom": 0, "magnetic_order": "none"}, "notes_on_the_results": {"notes": ["Charges from +2 to −2 were calculated, in a supercell of 54 atoms whose images lie 11.5 Å apart. There, at one mean-value k-point, away from Γ, VASP relaxed 15 defect structures with PBEsol, and then, with r²SCAN, the best at each charge that the defect held. A relaxation stops, often at its first step in the second functional, once it is predicted to gain under 4 meV more in the first or 8 meV in the second, and that gain is counted. One that runs out of steps may have up to 50 meV left. The size correction (after Kumagai and Oba) uses a static permittivity of 11.7.", "VASP then relaxed the perfect cell and two of the defect's structures in DD-RSH-CAM, on the same lattice. The perfect cell's atoms hardly moved. The valence-band top is the perfect cell's highest level, moved by DD-RSH-CAM's own step from its k-point to the true top, and the gap of 1.1 eV is DD-RSH-CAM's by our DFT code. The step from the perfect cell's highest filled level to the valence-band top is 0.21 eV, by two DD-RSH-CAM runs in our DFT code on r²SCAN's structures: the perfect supercell at its one k-point, and the crystal's own cell on a k-mesh. Having only one k-point shifts that level, usually downwards through the exact exchange, and counting the step from it cancels that error. DD-RSH-CAM's share of exact exchange falls from 100% at short range to 8% at long range, which is the inverse of the crystal's electronic permittivity, and is half way between at 0.4 Å.", "A carrier is widely spread in the hybrid. In so small a cell its exchange with itself and the size correction then make its level too deep, so that isn't settled.", "A charge of +1 isn't counted, since its last carriers are probably the band's own, which only so small a cell holds near the defect.", "With r²SCAN, VASP also relaxed the states that are stable or nearly so in a larger supercell, of 128 atoms whose images lie 15.4 Å apart, and corrected them likewise. That changed their energies by −0.10 eV at +1 and −0.09 eV at 0. DD-RSH-CAM wasn't run in that cell, and its energies at those charges are given the same changes.", "As the Fermi level rises through the gap, the defect's charge seems to go from +1 to 0. (+1/0) isn't settled, and came out 0.02 eV above the valence-band top and 1.06 eV below the conduction-band bottom. No negative state was found to be stable in the gap.", "Counting from the valence-band top, the study from r²SCAN's energies, in HSE06's gap of 1.1 eV, has no level in the gap.", "At a charge of 0, it has 4 Si at 2.56 Å, where Si had 4 Si at 2.36 Å. At a charge of +1, with one unpaired electron and 34% of the atoms' spin on one Pb and three Si, it has 4 Si at 2.57 to 2.60 Å, where Si had 4 Si at 2.36 Å.", "The defect's own relaxation in DD-RSH-CAM gained 0.01 eV at +1 and 0.01 eV at 0. At a charge of +1 a carrier has a wide orbital, which in so small a cell gains up to 0.16 eV too much by exchange with itself, so it may be bound that much less.", "The functionals r²SCAN, HSE06 and DD-RSH-CAM agree that this defect stays neutral, with no donor or acceptor level. Further charges may be stable in DD-RSH-CAM. These results aren't independent: each hybrid starts from r²SCAN's structures and spins and tries no other charge, and r²SCAN takes HSE06's band edges.", "The remaining notes are on the crystal's structure and ground state.", "At its size, the gap in r²SCAN is typically 20 to 40% too narrow, by our tests, and can be under half the real one."]}, "run_times": {"this_property": ["Our DFT code, r²SCAN DFPT permittivity and Born charges with their ground state (2 atoms, 7×7×7 k-mesh, 12×12×12 k-mesh for the density and further k-points of its own for the field's response): 10 s on 4 vCPUs (Intel Xeon).", "Our DFT code, RPA@r²SCAN dielectric matrix at one q-point with its ground state (2 atoms, 2×2×2 k-mesh, 362 empty bands, 150 eV screening cutoff): 2 s on 4 vCPUs (Intel Xeon).", "Our DFT code, DD-RSH-CAM single point (2 atoms, 7×7×7 k-mesh): 3 s on 16 vCPUs (Intel Xeon).", "Our DFT code, DD-RSH-CAM's screened stand-in single point with band energies (2 atoms, 7×7×7 k-mesh, bands at 3 k-points): 5 s on 16 vCPUs (Intel Xeon).", "Our DFT code, r²SCAN single point (2 atoms, 6×6×6 k-mesh): 5 s on 4 vCPUs (Intel Xeon).", "Our DFT code, HSE06 single point with band energies (2 atoms, 7×7×7 k-mesh, bands at 3 k-points): 4 s on 16 vCPUs (Intel Xeon).", "Our DFT code, r²SCAN single point with band energies (2 atoms, 432 k-points, bands at 4 k-points): 5 s on 4 vCPUs (Intel Xeon).", "Our DFT code, r²SCAN DFPT Γ-point phonons, permittivity and Born charges with their ground state (2 atoms, 7×7×7 k-mesh, 12×12×12 k-mesh for the density and further k-points of its own for the field's response): 14 s on 4 vCPUs (Intel Xeon).", "pydefect, finite-size charge corrections, 16 runs: 2 to 3 s each on 4 vCPUs (AMD EPYC), summing to 34 s.", "Our DFT code, DD-RSH-CAM single point of the perfect supercell for the step to the valence-band top (54 atoms, 1 k-point): 14 s on 16 vCPUs (Intel Xeon).", "Our DFT code, DD-RSH-CAM single point with band edges for the step to the valence-band top (2 atoms, 576 k-points): 33 s on 16 vCPUs (Intel Xeon).", "Its runs, timed or not, include those on the perfect crystal, and the semilocal search for the defect's structures."]}}